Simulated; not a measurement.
{"formula": "CsCaPS4", "space_group": "P2_1/m", "property": "relaxed structure and formation energy", "method": {"name": "r²SCAN+rVV10", "program": "dft"}, "notes": ["The hull is built from a list of measured and predicted phases of these elements, in the same method. Most of those were relaxed by a learned potential and then loosely by DFT, which in a few left the potential's cell as it was.", "A label such as S1 counts that element's sites, in the structure's order.", "The formation energy is relative to bcc Cs, fcc Ca, black P (measured enthalpies usually start from red P or else from white P, which lies higher) and orthorhombic S₈.", "Our list of phases has no other structure of this formula, so none was compared.", "The gap in r²SCAN+rVV10 is typically 20 to 30% too narrow, by our tests."], "caution": "Some of these results are doubtful; see the notes after them.", "structure": {"cell": {"a": 6.349, "b": 6.716, "c": 9.302, "beta": 109.45}, "sites": [["Cs", "2e", 0.216, 0.25, 0.4295], ["Ca", "2e", 0.2693, 0.25, 0.9574], ["P", "2e", 0.6962, 0.25, 0.8273], ["S", "2e", 0.8898, 0.25, 0.0515], ["S", "2e", 0.8859, 0.25, 0.6887], ["S", "4f", 0.5097, 0.506, 0.2117]], "relaxed_in": "r²SCAN+rVV10", "before_relaxation": {"source": "a calculated one from the Alexandria database", "space_group": "P2_1/m", "cell": {"a": 6.523, "b": 6.817, "c": 9.437, "beta": 108.17}, "sites": [["Cs", "2e", 0.2276, 0.25, 0.4317], ["Ca", "2e", 0.2672, 0.25, 0.9561], ["P", "2e", 0.7051, 0.25, 0.8335], ["S", "2e", 0.8931, 0.25, 0.0521], ["S", "2e", 0.893, 0.25, 0.6952], ["S", "4f", 0.4972, 0.5097, 0.2046]]}}, "values": {"formation_energy_eV_per_atom": -1.37, "energy_above_hull_meV_per_atom": 0, "cohesive_energy_eV_per_atom": 4.06, "band_gap_eV": 3.05, "gap_is_direct": false, "least_direct_gap_eV": 3.13, "density_g_per_cm3": 2.95, "volume_Å3_per_atom": 26.72, "magnetic_order": "none", "dimensions_of_bonding": 3, "is_polar": false, "nearest_neighbours_Å": {"P–S": 2.04, "Ca–S": 2.82, "Cs–S": 3.44}, "neighbours": {"Cs": "9 S (8 at 3.44 to 3.68 and 1 at 4.13 Å) [2 more S at 4.60 Å]", "Ca": "8 S (6 at 2.82 to 2.93 and 2 at 3.50 Å) [1 more S at 3.74 Å]", "P": "4 S (2 at 2.04 and 2 at 2.05 Å)", "S1": "1 P at 2.04 Å, 3 Ca (1 at 2.82 and 2 at 3.50 Å) and 1 Cs at 3.44 Å", "S2": "1 P at 2.04 Å, 1 Ca at 2.85 Å and 4 Cs (2 at 3.53, 1 at 3.68 and 1 at 4.13 Å)", "S3": "1 P at 2.05 Å, 2 Ca at 2.91 and 2.93 Å and 2 Cs at 3.60 and 3.61 Å"}, "shortest_distances_of_other_pairs_Å": {"Ca–P": 3.32, "Cs–P": 3.93}, "lowest_mixture_of_other_formulas": [{"formula": "Ca2P2S6", "space_group": "P2_1/c", "share_of_atoms": 0.408, "formation_energy_eV_per_atom": -1.264, "structure_is_from": "the Materials Project"}, {"formula": "Cs4P2S9", "space_group": "C2/c", "share_of_atoms": 0.306, "formation_energy_eV_per_atom": -0.973, "structure_is_by_analogy": true}, {"formula": "Cs3PS4", "space_group": "Pnma", "share_of_atoms": 0.163, "formation_energy_eV_per_atom": -1.246, "structure_is_from": "OQMD"}, {"formula": "CaS", "space_group": "Fm-3m", "share_of_atoms": 0.122, "formation_energy_eV_per_atom": -2.485, "structure_is_from": "the Materials Project"}], "energy_above_that_mixture_meV_per_atom": -48}, "notes_on_the_results": {"notes": ["A learned potential took the relaxation's first steps, and DFT finished it. Its relaxation looked for no distortion of lower symmetry, except any that an order of spins or orbitals brings. A separate calculation of its harmonic phonons, in the same method, gave an imaginary mode. That may mean that the crystal would distort at 0 K. These values are for the structure as given.", "Through its 8 S, Ca shares edges with 4 Ca and 4 P, and corners with 2 Ca. Through its 4 S, P shares edges with 4 Ca. That count leaves out Cs.", "No moments survive from a start with parallel spins.", "The band gap is indirect, from a point near k = (0.25, 0, −0.36) to the zone-boundary point k = (0.5, 0, 0). The least direct gap lies at the zone-boundary point k = (0.5, 0, 0). Here k is in the reciprocal axes of the conventional cell."], "on_the_method": {"known_error": "On compounds with a large volume per atom in our tests, it missed measured formation enthalpies by 0.06 eV per atom and volumes by 1.7% on average. Its competing phases and elements may have used any of our builds. Put on one zero, their energies agreed within 0.13 meV per atom in nine of ten, but about one magnetic run in fifty ended in another state."}}, "run_times": {"relaxation_and_ground_state": ["The learned potential PET-MAD, first guess at the structure, which DFT may not use (14 atoms): 16 s on 4 vCPUs (Intel Xeon).", "r²SCAN+rVV10 single point (14 atoms, 24 k-points, spin-polarised): 18 s on 4 vCPUs (AMD EPYC).", "r²SCAN+rVV10 single point (14 atoms, 120 k-points): 6 s on 16 vCPUs (AMD EPYC).", "r²SCAN+rVV10 relaxation (14 atoms, 24 k-points, 6 steps): 10 s on 16 vCPUs (Intel Xeon).", "r²SCAN+rVV10 single point with band energies, 2 runs (14 atoms, 24 k-points): 9 s (bands at 45 k-points) and 15 s (bands at 86 k-points) on 16 vCPUs (AMD EPYC).", "Together these used 13 vCPU-minutes."]}}